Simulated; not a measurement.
{"formula": "Rh3PdGe4", "space_group": "Pm", "property": "optical response and colour of a metal", "method": {"name": "r²SCAN", "program": "dft", "known_error": "In our tests on 21 metals, its reflectance near 633 nm missed the measured one by 4 percentage points in the median, but by 19 to 28 in copper, TiN and AuAl₂, and in an earlier test by 38 in VN."}, "notes": ["The spectrum is that of independent particles, without local fields or spin–orbit coupling. The free electrons' damping isn't calculated, but taken as 0.1 eV. The transitions between bands are smeared by 0.1 eV, and their lifetimes, which would smooth peaks and dips, are left out.", "A reflectance is a flat surface's at normal incidence, and the colour is that of its mirror reflection in daylight. They and ε are means over polarisations. The film is free-standing and has that mean ε, and the sunlight is AM1.5G. The sphere is far smaller than the wavelength, and a value for a range is a mean over photon energy.", "The lowest plasmon is taken as the first energy at which ε₁ rises through zero with an ε₂ under 2, or under 5 if that zero is sharp. The strongest peak of energy loss can lie far higher. Over 8 eV ε₁ often grazes zero, so the plasmon can be many eV wide, and another zero could have counted. Its energy hasn't been tested against measurement."], "structure": {"cell": {"a": 5.614, "b": 3.434, "c": 6.375, "beta": 90.32}, "sites": [["Rh", "1a", 0, 0, 0], ["Rh", "1a", 0.5004, 0, 0.0935], ["Rh", "1b", 0.0043, 0.5, 0.5977], ["Pd", "1b", 0.5057, 0.5, 0.4967], ["Ge", "1a", 0.3051, 0, 0.731], ["Ge", "1a", 0.8222, 0, 0.3648], ["Ge", "1b", 0.189, 0.5, 0.2236], ["Ge", "1b", 0.6984, 0.5, 0.8749]], "relaxed_in": "r²SCAN", "starting_structure": "a calculated one from the Open Quantum Materials Database"}, "values": {"unscreened_plasma_energy_of_free_electrons_eV": 3.57, "least_unscreened_plasma_energy_over_polarisations_eV": 1.88, "polarisation_of_plasmon_and_onset": "in the direction in which the crystal conducts best", "lowest_plasmon_eV": 19.61, "interband_onset_eV": null, "reflectance_percent": {"450 nm": 50, "550 nm": 52, "633 nm": 50, "650 nm": 50}, "permittivity_at_633_nm": {"ε1": 12, "ε2": 21}, "interband_ε2": {"0.5 eV": 15, "0.75 eV": 14, "1 eV": 14, "1.25 eV": 15, "1.5 eV": 19, "2 eV": 21, "3 eV": 17, "5 eV": 12}, "colour_CIELAB": {"L*": 77, "a*": -2, "b*": 1, "C*": 2}, "sunlight_absorbed_by_an_opaque_piece_percent": 50, "daylight_through_a_10_nm_film_percent": 20, "width_of_hyperbolic_range_eV": 0.01, "absorption_of_a_small_sphere_in_water_um2_per_um3": {"400 to 700 nm": 11, "700 to 1350 nm": 4.0}, "mean_interband_ε2_from_800_to_2500_nm": 15}, "ground_state": {"method": "r²SCAN", "program": "dft", "energy_above_hull_meV_per_atom": 0, "magnetic_order": "none"}, "notes_on_the_results": {"notes": ["The free electrons' plasma energy is 3.57 eV (5.2 along b, 2.7 along c and 1.9 along a). The plasmon is given for light polarised in the direction in which the crystal conducts best. That polarisation's ε₁ first rises through zero at 1.03 eV, but with an ε₂ of 16 that is too damped to count as a plasmon. The lowest zero that is sharp, or has little loss, is the plasmon at 19.61 eV.", "Up to 8 eV, the mean ε₂ of the transitions between bands has a local peak of 22 at 2.2 eV. For light polarised in the direction in which the crystal conducts best, the ε₂ of the transitions between bands is already over 1 at 0.3 eV, the lowest energy that is looked at, so no onset is given. A clear window, in which it stays under 1 just above the plasmon, is looked for only where the plasmon lies under 5 eV.", "At 633 nm, depending on the polarisation, the reflectance runs from 45 to 54%, a contrast of 9 points.", "The absorption of a small sphere of it in water has no strong, clear peak between 0.5 and 5 eV, but rises to 41 μm² per μm³ by 5 eV. The sphere's plasmon needs ε₁ near −3.5 and a small ε₂.", "From 2.41 eV to 3.20 eV, ε₁ is negative for one polarisation and positive for another, and that is the widest of several such stretches. But to count as hyperbolic it has to be larger in size than ε₂ in both, and no such range is 0.05 eV wide. Within that stretch it comes nearest at 2.68 eV, where ε is −1.5 + 16i along b and 13 + 18i along a."]}, "run_times": {"this_property": ["r²SCAN single point with independent-particle optics (8 atoms, 480 k-points, 240-point k-mesh for the optics, 122 bands, k·p interpolation between the k-points): 2.5 min on 4 vCPUs (AMD EPYC)."]}}